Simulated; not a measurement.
{"formula": "Na3ScPu2Te6", "space_group": "C2/m", "property": "altermagnetism and spin splitting", "method": {"name": "r²SCAN+rVV10", "program": "dft", "known_error": "Its classing of a given order agreed with a second analysis for all 137 antiferromagnets in our tests, so it is as sure as the calculated order and structure."}, "notes": ["The values leave out spin–orbit coupling.", "The remaining notes are on the crystal's structure and ground state.", "A partly filled 5f shell has several states in r²SCAN, and a calculation can end in one that is up to 0.1 eV per atom above the lowest, with another gap and another ranking of the magnetic orders.", "The moments on plutonium are the spins alone, without the orbital moment, which opposes the spin and is usually as large or larger. The real moments on plutonium, and their order, may be quite different, or they may vanish. With five 5f electrons plutonium's real moment is about 1 μB at most, and with six it is zero, so a larger spin here doesn't mean a larger real moment.", "With moments on an open 5f shell, the gap in r²SCAN+rVV10 was typically one to two thirds of HSE06's in our tests, both without spin–orbit coupling, which may narrow them.", "r²SCAN+rVV10 can choose the wrong magnetic order, or give one to a crystal that really has none."], "caution": "The crystal's structure or ground state is in some doubt; see the notes after the results.", "values": {"is_altermagnet": false, "largest_spin_moment_within_a_sphere_μB": 4.96}, "structure": {"cell": {"a": 7.616, "b": 13.349, "c": 7.789, "beta": 109.43}, "sites": [["Na", "2a", 0, 0, 0], ["Na", "4g", 0, 0.3277, 0], ["Sc", "2d", 0, 0.5, 0.5], ["Pu", "4h", 0, 0.1658, 0.5], ["Te", "4i", 0.2616, 0, 0.7346], ["Te", "8j", 0.2362, 0.3415, 0.7332]], "relaxed_in": "r²SCAN+rVV10", "starting_structure": "a calculated one from the Alexandria database"}, "ground_state": {"method": "r²SCAN+rVV10", "program": "dft", "energy_above_hull_meV_per_atom": 6, "magnetic_order": "antiferromagnetic"}, "notes_on_the_results": {"notes": ["In the calculated order, spins are opposed in 1/3 of the Pu–Pu pairs at 4.42 Å. The real crystal's pattern can be another.", "It isn't an altermagnet, since a translation takes one spin's atoms to the other's, which makes the two spins' bands the same at every k-point. None of the orders that were searched is one.", "The remaining notes are on the crystal's structure and ground state.", "The ground state's band edges weren't searched for again with spin–orbit coupling, so its gap with that may be too wide."]}}